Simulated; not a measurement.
{"formula": "La3N2I3", "space_group": "Cmcm", "property": "electric field gradients and quadrupole couplings", "method": {"name": "r²SCAN+rVV10", "program": "dft", "known_error": "In our tests on 74 crystals, 83 quadrupole couplings of various elements lay typically 10% from the measured ones, and within 25% four times in five, though small ones can be far off."}, "notes": ["The gradients are for atoms at rest. Vzz is the tensor's principal value of largest size. A coupling is the size of eQVzz/h, for the isotope's tabulated quadrupole moment Q (Stone, IAEA, INDC(NDS)-0833, 2021). A site's number counts its element's sites in the structure's order.", "Spin–orbit coupling is left out, which can move the gradients at and beside I. In our tests it moved some heavy elements' by next to nothing, and Bi's in Bi₂Se₃ by over half.", "The remaining notes are on the crystal's structure and ground state.", "The gap in r²SCAN+rVV10 is typically 20 to 30% too narrow, by our tests."], "values": {"sites": {"La1": {"Vzz_1e21_V_per_m2": -37.9, "asymmetry": 0.34, "isotope": "139La", "quadrupole_coupling_size_MHz": 189, "highest_NQR_line_MHz": 40.0}, "La2": {"Vzz_1e21_V_per_m2": 12.4, "asymmetry": 0.59, "isotope": "139La", "quadrupole_coupling_size_MHz": 61.6, "highest_NQR_line_MHz": 12.7}, "N": {"Vzz_1e21_V_per_m2": -0.83, "asymmetry": 0.56, "isotope": "14N", "quadrupole_coupling_size_MHz": 0.41, "highest_NQR_line_MHz": 0.365}, "I1": {"Vzz_1e21_V_per_m2": 16.9, "asymmetry": 0.17, "Vzz_axis": "along b", "isotope": "127I", "quadrupole_coupling_size_MHz": 281, "highest_NQR_line_MHz": 83.8}, "I2": {"Vzz_1e21_V_per_m2": -11.6, "asymmetry": 0.61, "Vzz_axis": "at 38° to its shortest bond (to La)", "isotope": "127I", "quadrupole_coupling_size_MHz": 192, "highest_NQR_line_MHz": 54.2}}}, "structure": {"cell": {"a": 4.159, "b": 15.835, "c": 14.197}, "sites": [["La", "4c", 0, 0.2233, 0.25], ["La", "8f", 0, 0.1641, 0.5314], ["N", "8f", 0, 0.2665, 0.0866], ["I", "4c", 0, 0.8838, 0.25], ["I", "8f", 0, 0.4308, 0.6204]], "relaxed_in": "r²SCAN+rVV10", "starting_structure": "a calculated one from the Alexandria database"}, "ground_state": {"method": "r²SCAN+rVV10", "program": "dft", "energy_above_hull_meV_per_atom": 44, "magnetic_order": "none"}, "notes_on_the_results": {"notes": ["By Löwdin's projections, I1's p orbital along the axis of Vzz holds 1.69 electrons, and the two across it 1.75 each on average; I2's p orbital along the axis of Vzz holds 1.80 electrons, and the two across it 1.78 each on average. These counts move charge from anions to cations, so they compare only between sites with like neighbours, and to about 0.03 electron. In our tests an imbalance of under 0.2 electron followed the gradient poorly."]}, "run_times": {"this_property": ["r²SCAN+rVV10 single point with electric field gradients (16 atoms, 96 k-points): 28 s on 16 vCPUs (Intel Xeon).", "r²SCAN+rVV10 single point (16 atoms, 96 k-points): 12 s on 16 vCPUs (AMD EPYC).", "Together these used 11 vCPU-minutes."]}}